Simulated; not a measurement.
{"defect": "interstitial H", "place": "0.9 Å into the amorphous Al₂O₃ from interface 2, the lower cation-terminated (001) face of In₀.₅Ga₀.₅As under Al₂O₃", "stack": "Al₂O₃ on cation-terminated In₀.₅Ga₀.₅As(001)", "series": ["interstitial H in a stack of Al₂O₃ on cation-terminated In₀.₅Ga₀.₅As(001), by its depth at interface 2, the lower cation-terminated (001) face of In₀.₅Ga₀.₅As under Al₂O₃"], "model": "The clean cell has 262 atoms and is 11.8 × 11.7 Å in the plane. It repeats 19 Å of In₀.₅Ga₀.₅As and 13 Å of amorphous Al₂O₃, with no vacuum. The cell is a periodic stack of 19 Å of In₀.₅Ga₀.₅As(001), at its own r²SCAN lattice in the plane, and 13 Å of amorphous Al₂O₃, of about 3.2 g/cm³. The alloy is ordered, with In and Ga in alternate planes that are normal to the interface. The channel's two faces have 19 In–O, 14 Ga–O and 2 Ga–H bonds. The film has just enough oxygen to close every shell. The learned potentials NEP89 and PET-MAD melted the film and cooled it over about 140 ps, with restraints that kept the faces' chosen bonds, the layers and a small dipole, and kept it from crystallising. It was chosen from several such quenches for a clean gap and a weak field in the channel, in r²SCAN. r²SCAN made and undid 12 defects in it, to let it settle, and relaxed its atoms and its period. A real interface has many local structures, and this is only one model. The disorder of so small a cell leaves a built-in field of about 0.5 V/nm in the film, in HSE06, which shifts its levels with depth.", "method": "Plane-wave PAW DFT in our DFT code, with waves that fade out about a cutoff of 510 eV and end at 561, the one k-point (¼, ¼, ¼) and 0.01 eV of Gaussian smearing. The meta-GGA r²SCAN and the screened hybrid HSE06 each relaxed all the atoms, at a fixed lattice. The learned potential PET-MAD, which knows no charge, relaxed 74 starts near this site and proposed 32 forms. Rough neutral single points, and then the relaxed states' orbitals, suggested which charges could be stable with the Fermi level between about -1.6 and 2.5 eV on HSE06's scale below. No charge past ±4 was tried, nor past ±2 in a cell that differs from the clean one only by an O atom or an added H. r²SCAN relaxed the likeliest forms, and some that were built by rule, with the charge +1, 0 or −1. In each charge that it held, it also relaxed any new form among the lowest two that another learned potential found from those forms and 32 or more distortions. That search had two rounds, whose starts and forms are counted together, repeats included. The second had more and other distortions, and handed up to twice as many forms to r²SCAN. In the end each charge's Gaussian was moved across the layers from the defect's centre, by its fitted dipole over that charge and by 4 Å at most. The dipole was fitted again there, and that correction is the one used unless it gave a lower energy. The forms were then ranked again. HSE06 relaxed the lowest of them and further starts, with the charge +1, 0 or −1. Each charge's lowest state was then solved again, in every functional, with a free spin and a search for lower electronic states. A charge counts only if it stays at the defect. Its periodic images are removed by this study's own solution of Komsa and Pasquarello's model, with a Gaussian charge and a fitted dipole between layers of calculated permittivity, lined up at the far atoms. As a check, HSE06 relaxed each state again in a cell of twice the area, without that search. A layer's band edges are calculated apart, in the same functional on a k-mesh, and lined up by the potential at its inner atoms. They are the bulk material's, and lack a thin layer's confinement, though a monolayer's are those of the lone sheet. A crystal's have r²SCAN's shift from spin–orbit coupling, which nothing else has, and a glass's lie in the tails of its bands. No energy has vibrations or temperature.", "known_errors": "Against 10 measured levels of dangling bonds at Si and SiC under SiO₂, HSE06 was 0.58 eV off on average (28% of the gap). That failed our check, as it did no better between like cases than predicting no change. On Si its +1/0 levels were on average 0.31 eV too low (28%), and its 0/−1 levels 0.13 eV too high (12%). On SiC those of a C adatom over a second-layer C, which may not be the measured centre, were 2.01 eV too high (62%). Against 46 measured levels of main-group defects in bulk crystals, placed in the middle of such stacks' channels, HSE06 gave a value for 43, and was 0.13 eV off on average (7% of the gap). That missed our marks, but beat predicting no change between like cases. Against 24 measured levels of transition metals placed likewise, HSE06 was 0.18 eV off on average (13% of the gap). That passed our check. Against 9 measured levels in insulators, which are less surely assigned, HSE06 gave a value for 7, and was 0.54 eV off on average (8% of the insulator's calculated gap), mostly too low. That missed our marks, but beat predicting no change between like cases. Against 36 measured valence offsets at insulators, HSE06 was 0.73 eV off on average (36% of their size), mostly too low. That missed our marks, but beat predicting no change between like cases. HSE06's isotropic hyperfine couplings were a median of 22% from 9 measured ones. That missed our marks, but beat predicting no change between like cases. This stack's HSE06 barrier for holes from In₀.₅Ga₀.₅As into amorphous Al₂O₃, as a mean over its interfaces, is 0.50 eV (19%) under one laboratory's measurement. This stack's HSE06 barrier for electrons from the valence edge of In₀.₅Ga₀.₅As into amorphous Al₂O₃, as a mean over its interfaces, is 0.08 eV (2%) under the median of 2 laboratories' measurements. A 4×4 k-mesh moved r²SCAN's formation energies of seven defects by up to 0.03 eV (about 1%) in a stack on Si that is 12 Å wide, and a Si vacancy's by 0.18 eV (about 5%) in one of 11 Å. The search for forms had one round unless the method says two, and it can miss a lower one, above all in a glass. After one round, a harder search put some charge over 0.1 eV lower in r²SCAN in 18 of 70 random defects, by 0.55 eV on average (19% of those formation energies) and up to 1.3. After two, a third round did so in 8 of 50 others, by 0.47 eV on average (23% of those formation energies) and up to 1.0. A state with fewer than two unpaired electrons had our DFT code's light search for lower electronic states, and its standard one lowered none of 180 such states. In 139 defects, VASP's r²SCAN levels on the same structures differed by 0.02 eV on average (0.8% of the first layer's HSE06 gap).", "notes": ["In HSE06 these atoms have left their sites in the clean stack, by up to 3.2 Å: in charge +1, O175. The energies and levels of such a charge include that rearrangement.", "In HSE06's charge 0 the H is no atom or hydride, but still a proton on an anion, and each electron beyond charge +1 lies on the stack's own atoms beside it.", "The defect may have further levels in its own layer's wider gap, since a charge whose orbital lies in the bands of In₀.₅Ga₀.₅As can't be kept on it here.", "In charge +1 it lies 0.3 Å into the In₀.₅Ga₀.₅As from interface 2, the lower cation-terminated (001) face of In₀.₅Ga₀.₅As under Al₂O₃.", "In charge −1 it lies 1.3 Å into the In₀.₅Ga₀.₅As from interface 2, the lower cation-terminated (001) face of In₀.₅Ga₀.₅As under Al₂O₃.", "At a level outside the gap of In₀.₅Ga₀.₅As, one of the two charges would in time give its carrier to those bands. It stays at the defect here, since this thin cell's gap is wider or its own atoms hold it."], "conventions": "Edges, levels and orbitals count from each functional's own valence edge of In₀.₅Ga₀.₅As, where that layer comes nearest to the defect. A formation energy has the Fermi level there, and exchanges atoms with H₂ molecules. Atoms keep their numbers in the clean stack. The near atoms' places count from the defect's centre, with z across the layers. Each is at its periodic image nearest that, so a bond may cross the cell's edge. An IAO charge is an atom's charge in our DFT code's intrinsic atomic orbitals. A distortion includes any shift of whole layers against each other, which so small a cell can exaggerate.", "band_edges_eV": {"HSE06": {"In₀.₅Ga₀.₅As": {"valence": 0.0, "conduction": 0.52}, "amorphous Al₂O₃": {"valence": -1.97, "conduction": 3.47}}, "HISS": {"In₀.₅Ga₀.₅As": {"valence": 0.0, "conduction": 0.84}, "amorphous Al₂O₃": {"valence": -2.46, "conduction": 4.05}}, "TASK": {"In₀.₅Ga₀.₅As": {"valence": 0.0, "conduction": 0.83}, "amorphous Al₂O₃": {"valence": -1.5, "conduction": 4.62}}, "r²SCAN": {"In₀.₅Ga₀.₅As": {"valence": 0.0, "conduction": 0.19}, "amorphous Al₂O₃": {"valence": -1.36, "conduction": 3.01}}, "G₀W₀ from HSE06, in the bulk crystal, on HSE06's scale, with no like correction to the defect's levels": {"known_error": "G₀W₀'s edges aren't shown to be better than the hybrids'. It has no vertex terms or vibrations, its gap of Si is 1.41 eV, or 26% over the 1.12 measured at room temperature, and a start from r²SCAN made seven crystals' gaps 6 to 15% narrower.", "In₀.₅Ga₀.₅As": {"valence": -0.53, "conduction": 0.14}}}, "lowest held charges as the Fermi level rises through the gap of In₀.₅Ga₀.₅As": {"HSE06": ["+1"], "HISS": ["+1"], "TASK": ["+1"], "r²SCAN": ["+1"]}, "charge_transition_levels": [{"charges": "+1/0", "eV": {"HSE06": 1.52, "HISS": 1.84, "TASK": 1.39, "r²SCAN": 1.17}, "against In₀.₅Ga₀.₅As": {"over the conduction edge": ["HSE06", "HISS", "TASK", "r²SCAN"]}, "in_HSE06": {"both_charges_can_be_the_lowest": false, "mass_weighted_distortion_angstrom_root_u": 20.4, "note": "The two charges differ in their bonds, so the distortion and any relaxation energy include that rebonding, which may have a barrier.", "from the edges of In₀.₅Ga₀.₅As, eV": {"over_valence": 1.52, "under_conduction": -1.0}, "from the edges of amorphous Al₂O₃, eV": {"over_valence": 3.49, "under_conduction": 1.95}, "at the fixed atoms of charge 0": {"vertical_level_eV": 0.64}, "eV in a cell of twice the area": 1.5}}, {"charges": "+1/−1", "eV": {"HSE06": 1.28, "HISS": 1.47, "TASK": 1.01, "r²SCAN": 0.98}, "against In₀.₅Ga₀.₅As": {"over the conduction edge": ["HSE06", "HISS", "TASK", "r²SCAN"]}, "in_HSE06": {"both_charges_can_be_the_lowest": true, "mass_weighted_distortion_angstrom_root_u": 21.1, "note": "The two charges differ in their bonds, so the distortion and any relaxation energy include that rebonding, which may have a barrier.", "from the edges of In₀.₅Ga₀.₅As, eV": {"over_valence": 1.28, "under_conduction": -0.76}, "from the edges of amorphous Al₂O₃, eV": {"over_valence": 3.25, "under_conduction": 2.19}, "eV in a cell of twice the area": 1.26}}, {"charges": "0/−1", "eV": {"HSE06": 1.04, "HISS": 1.09, "TASK": 0.64, "r²SCAN": 0.8}, "against In₀.₅Ga₀.₅As": {"over the conduction edge": ["HSE06", "HISS", "r²SCAN"], "in the gap": ["TASK"]}, "in_HSE06": {"both_charges_can_be_the_lowest": false, "mass_weighted_distortion_angstrom_root_u": 17.7, "note": "The two charges differ in their bonds, so the distortion and any relaxation energy include that rebonding, which may have a barrier.", "from the edges of In₀.₅Ga₀.₅As, eV": {"over_valence": 1.04, "under_conduction": -0.52}, "from the edges of amorphous Al₂O₃, eV": {"over_valence": 3.01, "under_conduction": 2.43}, "eV in a cell of twice the area": 1.01}}], "U = E(q+1) + E(q−1) − 2E(q), in eV, by q": {"0": {"HSE06": -0.48, "HISS": -0.75, "TASK": -0.75, "r²SCAN": -0.37}}, "charge_states": [{"charge": "+1", "formation_energy_eV": {"HSE06": -0.98, "HISS": -1.26, "r²SCAN": -0.59}, "in_HSE06": {"net_spin_moment_mu_B": 0, "atoms": [{"atom": "H263", "bonds_angstrom": {"O175": 0.968}, "iao_charge": 0.37}, {"atom": "In3", "bonds_angstrom": {"O123": 2.118, "O118": 2.175, "As14": 2.59, "As11": 2.618}, "bond_angles_degrees": [90.7, 94.2, 112.5, 115.0, 117.2, 121.1], "iao_charge": 0.81, "iao_charge_in_the_clean_stack": 0.83}, {"atom": "O128", "bonds_angstrom": {"Al140": 1.667, "Ga8": 1.767}, "bond_angles_degrees": [154.9], "iao_charge": -0.89, "iao_charge_in_the_clean_stack": -0.83}, {"atom": "In7", "bonds_angstrom": {"O127": 2.098, "O175": 2.18, "As15": 2.633, "As10": 2.654}, "bond_angles_degrees": [71.8, 75.9, 108.5, 112.1, 112.2, 135.2], "iao_charge": 0.81, "iao_charge_in_the_clean_stack": 0.82}, {"atom": "O117", "bonds_angstrom": {"Al135": 1.737, "Ga6": 1.81}, "bond_angles_degrees": [125.1], "iao_charge": -0.86, "iao_charge_in_the_clean_stack": -0.81}, {"atom": "O132", "bonds_angstrom": {"Al154": 1.753, "Al218": 1.81, "Al244": 2.062}, "bond_angles_degrees": [86.1, 125.9, 126.6], "iao_charge": -0.9, "iao_charge_in_the_clean_stack": -0.89}, {"atom": "Al152", "bonds_angstrom": {"O189": 1.74, "O160": 1.76, "O229": 1.788, "O131": 1.809}, "bond_angles_degrees": [85.7, 102.7, 102.7, 111.8, 113.0, 135.6], "iao_charge": 1.35, "iao_charge_in_the_clean_stack": 1.33}, {"atom": "Al140", "bonds_angstrom": {"O128": 1.667, "O178": 1.771, "O169": 1.787, "O123": 1.791}, "bond_angles_degrees": [95.7, 99.2, 112.9, 113.7, 117.1, 119.2], "iao_charge": 1.33, "iao_charge_in_the_clean_stack": 1.31}], "new_bonds_angstrom": {"In3–O118": 2.18, "In7–O175": 2.18, "O165–Al213": 1.99, "O175–Al187": 1.86, "O175–H263": 0.97, "Al218–O254": 1.96, "Al220–O228": 1.82}, "broken_bonds_angstrom": {"In3–O128": 3.35, "In7–O117": 3.11, "O132–Al152": 2.63, "Al140–O175": 4.86, "O175–Al220": 3.45, "O175–Al221": 4.05}, "largest_move_of_a_host_atom_angstrom": {"within 5 Å": 3.21, "beyond": 0.87}, "included_correction_for_periodic_images_eV": 0.09, "near_atoms_angstrom": {"O228": [-1.27, 0.64, -1.3], "H263": [-1.42, 0.44, 1.27], "O120": [-0.2, 1.86, 1.03], "O128": [2.06, 0.01, 0.65], "Al220": [-0.46, 2.16, -0.71], "O169": [0.85, -1.34, -1.72], "Ga8": [1.17, 0.9, 1.89], "O175": [-2.13, -0.21, 1.15], "Al221": [-0.33, -0.24, -2.47], "Al140": [2.27, -0.67, -0.85], "Al187": [-2.7, -0.37, -0.61], "O127": [-2.15, -2.09, -0.51], "In7": [-1.56, -2.28, 1.49], "As15": [-0.01, -0.91, 3.12], "O260": [0.94, 2.94, -1.46], "O178": [2.69, 0.51, -2.1], "O240": [0.51, 0.8, -3.62], "O123": [3.6, -1.81, -0.47], "O117": [0.33, -4.32, 0.09], "Al218": [-2.89, -0.73, -4.07], "Al135": [-0.04, -4.82, -1.53], "In3": [4.22, -2.41, 1.47], "As14": [2.52, -3.76, 2.89], "Ga6": [1.34, -5.26, 1.26], "As10": [-3.42, -3.65, 2.8], "O132": [-2.99, -2.02, -5.34], "As11": [5.76, -0.88, 2.93], "O189": [-0.56, -1.23, -6.43], "O160": [-1.31, -4.05, -5.03], "O118": [5.14, -4.25, 0.78], "Al152": [-0.72, -2.95, -6.27], "Al244": [-3.1, -4.05, -5.02], "O131": [0.88, -3.76, -6.04], "Al154": [-4.31, -2.25, -6.47], "O229": [-1.19, -3.46, -7.92]}}, "change of HSE06's formation energy in a cell of twice the area, eV": 0.08, "higher_forms_without_the_electronic_search": {"HSE06": [{"eV_higher": 0.16, "net_spin_moment_mu_B": 0, "new_bonds_angstrom": {"In3–O118": 2.15, "In7–O175": 2.24, "O128–Al220": 2.22, "O165–Al213": 2.04, "O175–Al187": 1.86, "O175–H263": 0.97, "Al220–O228": 1.85}, "broken_bonds_angstrom": {"In3–O128": 4.44, "In7–O117": 2.7, "Al140–O175": 4.95, "O175–Al220": 3.65, "O175–Al221": 4.24}}], "r²SCAN": [{"eV_higher": 0.05, "net_spin_moment_mu_B": 0, "new_bonds_angstrom": {"In3–O118": 2.19, "O175–H263": 1.04, "Al190–O228": 1.95, "Al208–O239": 2.13, "Al221–O255": 1.9}, "broken_bonds_angstrom": {"In3–O128": 3.25, "Al140–O175": 3.09, "O169–Al221": 3.41, "Al208–O255": 2.75}}, {"eV_higher": 0.36, "net_spin_moment_mu_B": 0, "new_bonds_angstrom": {"In3–O118": 2.17, "O175–H263": 1.0}, "broken_bonds_angstrom": {"In3–O128": 3.56, "Al140–O175": 2.84}}, {"eV_higher": 0.43, "net_spin_moment_mu_B": 0, "new_bonds_angstrom": {"O175–H263": 0.97}}, {"eV_higher": 0.62, "net_spin_moment_mu_B": 0, "new_bonds_angstrom": {"O127–H263": 1.01}, "broken_bonds_angstrom": {"O165–Al213": 2.71}}]}}, {"charge": "0", "formation_energy_eV": {"HSE06": 0.54, "HISS": 0.59, "r²SCAN": 0.58}, "in_HSE06": {"net_spin_moment_mu_B": 1, "atoms": [{"atom": "H263", "bonds_angstrom": {"O175": 0.968}, "iao_charge": 0.39}, {"atom": "In7", "bonds_angstrom": {"O127": 2.148, "O117": 2.39, "As15": 2.817, "As10": 2.822}, "bond_angles_degrees": [95.5, 95.7, 102.1, 104.3, 121.5, 133.0], "iao_charge": 0.57, "iao_charge_in_the_clean_stack": 0.82}], "new_bonds_angstrom": {"O165–Al213": 2.07, "O175–H263": 0.97, "Al220–O228": 2.07}, "largest_move_of_a_host_atom_angstrom": {"within 5 Å": 0.53, "beyond": 0.23}, "hirshfeld_spins": {"In7": 0.31, "As10": 0.12, "As15": 0.09, "O117": 0.08}, "hyperfine_couplings_MHz": [{"atom": "In7", "isotope": "In-115", "isotropic": 6516.5, "principal_values": [6474.1, 6485.1, 6590.4]}, {"atom": "As10", "isotope": "As-75", "isotropic": 501.3, "principal_values": [462.0, 472.9, 569.0]}, {"atom": "As15", "isotope": "As-75", "isotropic": 304.5, "principal_values": [278.0, 281.8, 353.7]}, {"atom": "Ga20", "isotope": "Ga-69", "isotropic": 296.1, "principal_values": [284.1, 286.1, 318.2]}], "localised_orbitals": [{"eV": 0.76, "spin": "up", "filling": 1.0, "share_on_the_near_atoms": 0.41, "largest_shares": {"In7": 0.28, "As10": 0.12, "As15": 0.09, "O117": 0.08}}], "included_correction_for_periodic_images_eV": -0.06, "near_atoms_angstrom": {"H263": [0.0, 0.0, 0.0], "O175": [0.51, 0.46, -0.68], "Al220": [-0.35, 2.11, -0.65], "O120": [-0.1, 2.0, 1.13], "Al221": [-0.38, -0.24, -2.28], "Al140": [2.1, -0.6, -0.8], "O228": [-1.69, 0.77, -1.48], "Ga8": [1.2, 0.9, 1.98], "O128": [2.29, -0.26, 0.96], "O169": [0.85, -1.53, -1.8], "O127": [-1.92, -1.85, -0.48], "Al187": [-2.85, -0.36, -0.73], "As15": [-0.3, -0.82, 2.9], "In7": [-1.2, -2.91, 1.24], "O178": [2.75, 0.49, -2.04], "O260": [0.98, 2.99, -1.49], "O240": [0.51, 0.72, -3.54], "O117": [0.34, -4.29, 0.03], "As10": [-3.52, -3.48, 2.74]}}, "change of HSE06's formation energy in a cell of twice the area, eV": 0.06, "higher_forms_without_the_electronic_search": {"r²SCAN": [{"eV_higher": 0.05, "net_spin_moment_mu_B": 1, "new_bonds_angstrom": {"O175–H263": 0.97}}, {"eV_higher": 0.52, "net_spin_moment_mu_B": 1, "new_bonds_angstrom": {"As15–H263": 1.53}, "broken_bonds_angstrom": {"In7–As15": 3.67}}]}}, {"charge": "−1", "formation_energy_eV": {"HSE06": 1.58, "HISS": 1.68, "r²SCAN": 1.38}, "in_HSE06": {"net_spin_moment_mu_B": 0, "atoms": [{"atom": "H263", "bonds_angstrom": {"In7": 1.871, "Ga4": 1.879}, "bond_angles_degrees": [154.1], "iao_charge": -0.21}, {"atom": "In7", "bonds_angstrom": {"H263": 1.871, "O127": 2.092, "As10": 2.604, "As15": 2.625}, "bond_angles_degrees": [88.4, 90.8, 103.6, 116.5, 120.6, 121.2], "iao_charge": 0.65, "iao_charge_in_the_clean_stack": 0.82}, {"atom": "O117", "bonds_angstrom": {"Al135": 1.723, "Ga6": 1.778}, "bond_angles_degrees": [128.3], "iao_charge": -0.87, "iao_charge_in_the_clean_stack": -0.81}], "new_bonds_angstrom": {"Ga4–H263": 1.88, "In7–H263": 1.87}, "broken_bonds_angstrom": {"In7–O117": 3.83}, "largest_move_of_a_host_atom_angstrom": {"within 5 Å": 1.26, "beyond": 0.35}, "included_correction_for_periodic_images_eV": 0.06, "near_atoms_angstrom": {"O175": [0.23, 0.57, -0.79], "Al140": [1.8, -0.46, -0.83], "Al220": [-0.09, 2.23, -0.52], "Al221": [-0.51, -0.08, -2.29], "O128": [2.23, -0.12, 0.9], "O169": [0.71, -1.45, -1.86], "Ga8": [1.22, 0.97, 1.99], "O120": [0.14, 2.27, 1.24], "O127": [-2.09, -1.73, -0.46], "O228": [-2.1, 0.84, -1.98], "As15": [-0.2, -0.75, 3.05], "Al187": [-2.99, -0.29, -1.01], "In7": [-2.08, -1.89, 1.63], "O178": [2.64, 0.53, -2.08], "O260": [1.09, 3.09, -1.5], "O240": [0.45, 0.76, -3.64], "H263": [-3.25, -0.53, 2.17], "O117": [0.43, -4.28, 0.01], "Al135": [-0.04, -4.75, -1.58], "Ga4": [-4.65, 0.7, 1.93], "Ga6": [1.4, -5.19, 1.19], "As10": [-3.54, -3.67, 2.84]}}, "change of HSE06's formation energy in a cell of twice the area, eV": 0.04, "higher_forms_without_the_electronic_search": {"HSE06": [{"eV_higher": 0.13, "net_spin_moment_mu_B": 0, "new_bonds_angstrom": {"O127–H263": 0.98}, "broken_bonds_angstrom": {"In7–O127": 2.68}}], "r²SCAN": [{"eV_higher": 0.16, "net_spin_moment_mu_B": 0, "new_bonds_angstrom": {"O127–H263": 0.98}, "broken_bonds_angstrom": {"In7–O127": 2.62}}, {"eV_higher": 0.32, "net_spin_moment_mu_B": 0, "new_bonds_angstrom": {"In3–O118": 2.17, "O175–H263": 1.0}, "broken_bonds_angstrom": {"In3–O128": 3.51, "Al140–O175": 2.8}}, {"eV_higher": 0.38, "net_spin_moment_mu_B": 0, "new_bonds_angstrom": {"As15–H263": 1.52}, "broken_bonds_angstrom": {"In7–As10": 3.08, "In7–As15": 3.61}}, {"eV_higher": 0.83, "net_spin_moment_mu_B": 0, "new_bonds_angstrom": {"In5–H263": 1.83}}]}}], "agreement_of_the_functionals": {"formation_energies_of_one_sign": "3 of 3"}, "run_times": ["r²SCAN relaxation in our DFT code (262 atoms): 176 s on 16 vCPUs (AMD EPYC).", "search of the defect's forms with the learned potential PET-MAD, 2 runs (263 atoms): 348 to 480 s each on 16 vCPUs (AMD EPYC).", "r²SCAN single point with a search for lower states in our DFT code (262 atoms): 114 s on 32 vCPUs (AMD EPYC).", "r²SCAN rough single points on the proposed forms in our DFT code, 8 runs (263 atoms): 222 to 274 s each on 16 vCPUs (AMD EPYC 9755, Intel Xeon 6975P-C).", "r²SCAN relaxation in our DFT code, 28 runs (262 to 263 atoms): 14 to 28 s each on one H100.", "relaxations with a learned potential, and not DFT, 6 runs (263 atoms): 8 to 20 s each on one shared H100.", "r²SCAN single point with a search for lower states in our DFT code, 4 runs (263 atoms): 15 to 26 s each on one H100.", "HSE06 relaxation in our DFT code (262 atoms): 330 s on 32 vCPUs (AMD EPYC).", "HSE06 single point with a search for lower states in our DFT code (262 atoms): 55 s on one H200.", "HSE06 relaxation in our DFT code, 10 runs (263 to 525 atoms): 24 to 128 s each on one H100.", "HSE06 single point with a search for lower states in our DFT code, 4 runs (263 atoms): 55 to 77 s each on one H100.", "HISS single point with a search for lower states in our DFT code, 4 runs (262 to 263 atoms): 70 to 87 s each on one H100.", "TASK single point with a search for lower states in our DFT code, 3 runs (263 atoms): 15 to 19 s each on one H100.", "TASK single point with a search for lower states in our DFT code (262 atoms): 143 s on 32 vCPUs (AMD EPYC).", "HSE06 relaxation in our DFT code (524 atoms): 81 s on one H200."]}